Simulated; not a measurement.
{"formula": "YRu2Sb2", "space_group": "I4/mmm", "property": "electric field gradients and quadrupole couplings", "method": {"name": "r²SCAN", "program": "dft", "known_error": "In our tests on 74 crystals, 83 quadrupole couplings of various elements lay typically 10% from the measured ones, and within 25% four times in five, though small ones can be far off."}, "notes": ["The gradients are for atoms at rest. Vzz is the tensor's principal value of largest size. A coupling is the size of eQVzz/h, for the isotope's tabulated quadrupole moment Q (Stone, IAEA, INDC(NDS)-0833, 2021).", "Spin–orbit coupling is left out, which can move the gradients at and beside Sb. In our tests it moved some heavy elements' by next to nothing, and Bi's in Bi₂Se₃ by over half."], "caution": "Some of these results are doubtful; see the notes after them.", "structure": {"cell": {"a": 4.389, "c": 10.887}, "sites": [["Y", "2a", 0, 0, 0], ["Ru", "4d", 0, 0.5, 0.25], ["Sb", "4e", 0, 0, 0.3702]], "relaxed_in": "r²SCAN", "starting_structure": "a guess, made by putting other elements into a known structure and scaling its cell"}, "values": {"sites": {"Y": {"Vzz_1e21_V_per_m2": -3.42, "asymmetry": 0.0}, "Ru": {"Vzz_1e21_V_per_m2": -1.18, "asymmetry": 0.0, "isotope": "101Ru", "quadrupole_coupling_size_MHz": 13.1, "highest_NQR_line_MHz": 3.92}, "Sb": {"Vzz_1e21_V_per_m2": 13.8, "asymmetry": 0.0, "Vzz_axis": "along c (towards a neighbouring Sb)", "isotope": "121Sb", "quadrupole_coupling_size_MHz": 181, "highest_NQR_line_MHz": 54.4}}}, "ground_state": {"method": "r²SCAN", "program": "dft", "energy_above_hull_meV_per_atom": 180, "magnetic_order": "none"}, "notes_on_the_results": {"notes": ["By Löwdin's projections, Sb's p orbital along the axis of Vzz holds 1.03 electrons, and the two across it 1.18 each on average. These counts move charge from anions to cations, so they compare only between sites with like neighbours, and to about 0.03 electron. In our tests an imbalance of under 0.2 electron followed the gradient poorly.", "At Y and Ru, a coarser mesh of k-points may change the gradient by up to a quarter, or by 0.04 × 10²¹ V/m² where it is small."]}, "run_times": {"this_property": ["r²SCAN single point with electric field gradients, 2 runs (5 atoms): 16 s (1,944 k-points) and 32 s (4,000 k-points) on 4 vCPUs (AMD EPYC).", "r²SCAN single point (5 atoms, 864 k-points): 14 s on 4 vCPUs (AMD EPYC).", "Together these used 4.1 vCPU-minutes."]}}